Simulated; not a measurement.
{"formula": "CdP4", "space_group": "P2_1/c", "property": "relaxed structure and ground state", "method": {"name": "AM05", "program": "VASP 6.6.1", "in_general": "The crystal is relaxed with density functional theory in VASP, a plane-wave PAW code, using AM05, a GGA functional, with spin. DFT starts from a learned potential's guess (PET-MAD or PET-OMat) where that lies near the starting structure, and from the starting structure too where the guess goes far. A few collinear magnetic orders are tried wherever a moment survives, and the relaxation keeps the starting symmetry unless such an order lowers it. All this is at 0 K, for perfectly ordered crystals, without zero-point energy, spin–orbit coupling, a Hubbard U or long-range dispersion forces. VASP gives the energies, forces and stresses, and our own optimiser moves the atoms and the cell, with the stress corrected for the finite cutoff."}, "values": {"volume_Å3_per_atom": 20.18, "density_g_per_cm3": 3.89, "formation_energy_eV_per_atom": -0.083, "band_gap_eV": 0.28, "least_direct_gap_eV": 0.46, "magnetic_order": "none"}, "structure": {"cell": {"a": 5.244, "b": 5.124, "c": 7.612, "beta": 99.32}, "sites": [["Cd", "2a", 0, 0, 0], ["P", "4e", 0.2594, 0.212, 0.7524], ["P", "4e", 0.3971, 0.6041, 0.0993]], "relaxed_in": "AM05", "starting_structure": "a measured one from the Crystallography Open Database", "before_relaxation": {"space_group": "P2_1/c", "cell": {"a": 5.27, "b": 5.19, "c": 7.66, "beta": 99.47}, "sites": [["Cd", "2a", 0, 0, 0], ["P", "4e", 0.259, 0.205, 0.75], ["P", "4e", 0.398, 0.603, 0.097]]}}, "measured": ["Measured at an unlisted temperature: a = 5.270 Å, b = 5.190 Å, c = 7.660 Å and β = 99.47° (Krebs et al., Zeitschrift für anorganische und allgemeine Chemie 285, 15, 1956; COD 1537549). The relaxed volume is 2.3% smaller. In the measured cell, the relaxed fractional coordinates put every atom within 0.05 Å of its measured place."], "notes_on_the_results": {"notes": ["Relaxed CdP₄: space group P2_1/c, 10 atoms in the primitive cell, 20.18 Å³ per atom, 3.89 g/cm³", "Neighbours: Cd has 6 P (2 at 2.62, 2 at 2.72 and 2 at 2.92 Å) [CdP₆ octahedron, uneven bonds, angles 86 to 94°]. P1 has 2 P at 2.18 Å (106° apart) and 2 Cd at 2.62 and 2.72 Å. P2 has 3 P (2 at 2.18 and 1 at 2.26 Å) and 1 Cd at 2.92 Å.", "Formation energy: −0.083 eV per atom, from hcp Cd (space group P6_3/mmc) and black P (space group Cmce; measured enthalpies usually start from red P or else from white P, which lies higher).", "Magnetism: no moments survive from a start with parallel spins.", "Band gap (AM05): 0.28 eV, indirect, from Γ to a point near k = (0.12, 0, −0.21). At their nearest, the two edges' k-points lie 0.21 Å⁻¹ apart. The least direct gap is 0.46 eV, at a point near k = (0.04, 0, −0.01). Here k is in the reciprocal axes of the conventional cell."]}, "run_times": {"this_calculation": ["VASP, AM05 single point, 3 runs (10 atoms): from 21 s (24 k-points, spin-polarised, light settings) to 62 s (128 k-points) on 16 vCPUs, summing to 2.2 min.", "The learned potential PET-OMat, finite-difference Hessian to precondition DFT's relaxation (10 atoms): 12 s on 4 vCPUs (AMD EPYC).", "VASP, AM05 relaxation (10 atoms, 48 k-points, 4 steps): 60 s on 16 vCPUs (Intel Xeon).", "VASP, AM05 single point with band energies (10 atoms, 96 k-points, bands at 244 k-points): 93 s on 16 vCPUs (Intel Xeon).", "Together these used 76 vCPU-minutes."]}}